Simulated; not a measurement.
{"formula": "Y6C3Te", "space_group": "P2_1/m", "property": "magnetic moments under pressure", "method": {"name": "r²SCAN, from cells of slightly less and more volume with the shape and atoms relaxed, at 0 K", "program": "dft", "known_error": "In our tests of r²SCAN on three strongly magnetic metals, the net moment's fall with pressure was within 12% of the measured one in two of them, but three times too small in YFe₂, and in 29 crystals whose d ln m/d ln V was 1 or more, another meta-GGA found no magnetic order in half, and typically differed by a factor of two in the rest."}, "notes": ["The values leave out spin–orbit coupling.", "The remaining notes are on the crystal's structure and ground state.", "r²SCAN can give a metal moments that are too large, or that the real one lacks, and can choose the wrong order."], "caution": "The crystal's structure or ground state is in some doubt; see the notes after the results.", "values": {"log_moment_slope_with_log_volume": 0.98, "hydrostatic_bulk_modulus_GPa": 75.2}, "structure": {"cell": {"a": 11.128, "b": 3.703, "c": 11.307, "beta": 108.3}, "sites": [["Y", "2e", 0.0373, 0.25, 0.3812], ["Y", "2e", 0.2588, 0.25, 0.665], ["Y", "2e", 0.4529, 0.25, 0.2396], ["Y", "2e", 0.6309, 0.25, 0.0548], ["Y", "2e", 0.6831, 0.25, 0.5689], ["Y", "2e", 0.8455, 0.25, 0.8674], ["C", "2e", 0.2402, 0.25, 0.2745], ["C", "2e", 0.4639, 0.25, 0.8573], ["C", "2e", 0.8526, 0.25, 0.4748], ["Te", "2e", 0.12, 0.25, 0.8749]], "relaxed_in": "r²SCAN", "starting_structure": "a calculated one from the Alexandria database"}, "ground_state": {"method": "r²SCAN", "program": "dft", "energy_above_hull_meV_per_atom": 56, "magnetic_order": "ferrimagnetic", "kind_of_order_is_decided_in_this_method": false}, "notes_on_the_results": {"notes": ["With 2% less and more volume (steps of 0.02 in ln V), and the shape and atoms relaxed, in the same magnetic order, the pressure changes by +1.56 and −1.44 GPa, which is a bulk modulus of 75.2 GPa. Each 1% of volume changes a by 0.34%, b by 0.25% and c by 0.39%, and the angles too.", "The integral of the spin density's size, which is 0.22 μB per atom, changes by −2.01% when squeezed and by +1.90% when stretched, so d ln m/d ln V is 0.98. The net moment changes by −0.015 and +0.017 μB per formula unit.", "The remaining notes are on the crystal's structure and ground state.", "The magnetic order is undecided, since the lowest states are too close to rank with confidence.", "In its magnetic order, a distortion shifts atoms by up to 0.01 Å, which is averaged out in the structure that is given."]}, "run_times": {"this_property": ["r²SCAN relaxation in a fixed cell, 7 runs (40 atoms, 108 k-points, spin-polarised): from 4.9 min to 14 min (both of those: 5 steps) on 16 vCPUs, summing to 57 min."]}}